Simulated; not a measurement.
{"formula": "CaFe2SiC", "space_group": "Cmcm", "property": "relaxed structure and formation energy", "method": {"name": "r²SCAN", "program": "dft", "known_error": "On magnetic metals in our tests, it missed measured formation enthalpies by 0.08 eV per atom and volumes by 2% on average. Its competing phases and elements may have used any of our builds. Put on one zero, their energies agreed within 0.13 meV per atom in nine of ten, but about one magnetic run in fifty ended in another state."}, "notes": ["A learned potential took the relaxation's first steps, and DFT finished it. No distortion of lower symmetry was looked for, except any that an order of spins or orbitals brings, so the crystal may be unstable against one.", "The hull is built from a list of measured and predicted phases of these elements, in the same method. Most of those were relaxed by a learned potential and then loosely by DFT, which in a few left the potential's cell as it was.", "In our tests the cohesive energies of 22 transition metals missed by 0.4 eV per atom on average, and a compound carries its elements' errors in proportion.", "The states at the Fermi level are averaged over about 0.1 eV.", "Our list of phases has no other structure of this formula, so none was compared.", "r²SCAN puts the magnetic metals Cr, Fe and Co too low in energy beside many of their compounds, so one that has been made can seem unstable, most of all where that element is among its competing phases. In our tests, the formation energies of CoSb, Co₂P, Zr₂Co, HfCo₂, FeGe, FeSi and Cr₃Si lay about 0.1 to 0.2 eV per atom above measured ones, but those of Pt's alloys with Cr or Fe (CrPt₃, FePt, FePt₃ and Fe₃Pt) lay about as far below.", "r²SCAN can give a metal moments that are too large, or that the real one lacks, and can choose the wrong order."], "structure": {"cell": {"a": 3.679, "b": 10.471, "c": 7.027}, "sites": [["Ca", "4c", 0, 0.4564, 0.25], ["Fe", "8f", 0, 0.1667, 0.0556], ["Si", "4c", 0, 0.7328, 0.25], ["C", "4a", 0, 0, 0]], "relaxed_in": "r²SCAN", "before_relaxation": {"source": "a calculated one, made by putting other elements into a structure from the Materials Project or the Crystallography Open Database and relaxing it with the learned potential PET-OMat", "space_group": "Cmcm", "cell": {"a": 3.831, "b": 10.302, "c": 6.746}, "sites": [["Ca", "4c", 0, 0.4504, 0.25], ["Fe", "8f", 0, 0.1662, 0.0638], ["Si", "4c", 0, 0.73, 0.25], ["C", "4a", 0, 0, 0]]}}, "values": {"formation_energy_eV_per_atom": -0.151, "energy_above_hull_meV_per_atom": 140, "cohesive_energy_eV_per_atom": 4.89, "band_gap_eV": 0.0, "states_at_fermi_level_per_eV_per_atom": 0.44, "unenhanced_sommerfeld_coefficient_mJ_per_K2_per_mol_of_atoms": 1.04, "density_g_per_cm3": 4.71, "volume_Å3_per_atom": 13.54, "magnetic_order": "antiferromagnetic", "kind_of_order_is_decided_in_this_method": true, "net_moment_μB_per_formula_unit": 0.0, "dimensions_of_bonding": 3, "is_polar": false, "nearest_neighbours_Å": {"Fe–C": 1.79, "Fe–Si": 2.39, "Ca–C": 2.58}, "neighbours": {"Ca": "4 C at 2.58 Å, 3 Si (1 at 2.89 and 2 at 2.98 Å) and 10 Fe (4 at 3.11, 4 at 3.18 and 2 at 3.33 Å)", "Fe": "1 C at 1.79 Å, 3 Si at 2.39 Å, 3 Fe (2 at 2.65 and 1 at 2.73 Å) and 5 Ca (2 at 3.11, 2 at 3.18 and 1 at 3.33 Å)", "Si": "6 Fe at 2.39 Å and 3 Ca (1 at 2.89 and 2 at 2.98 Å)", "C": "2 Fe at 1.79 Å (180° apart) and 4 Ca at 2.58 Å [CFe₂Ca₄ octahedron, uneven bonds]"}, "shortest_distances_of_other_pairs_Å": {"Ca–Ca": 3.63, "Si–Si": 3.68}, "lowest_mixture_of_other_formulas": [{"formula": "Fe3Si", "space_group": "Pm-3n", "share_of_atoms": 0.533, "formation_energy_eV_per_atom": -0.217, "structure_is_from": "our own calculations"}, {"formula": "Ca2C3", "space_group": "C2/m", "share_of_atoms": 0.333, "formation_energy_eV_per_atom": -0.28, "structure_is_from": "our own calculations"}, {"formula": "CaSi", "space_group": "Cmcm", "share_of_atoms": 0.133, "formation_energy_eV_per_atom": -0.609, "structure_is_from": "the Materials Project"}], "energy_above_that_mixture_meV_per_atom": 140}, "notes_on_the_results": {"notes": ["Through its 4 C, Ca shares edges with 4 Ca, and corners with 4 Ca (Ca–C–Ca 180°). That count leaves out Fe and Si.", "The formation energy is relative to fcc Ca, ferromagnetic bcc Fe, diamond Si and graphite.", "The Fe₃Si in the mixture lies 15 meV per atom below a measured form, which is in space group Fm-3m (COD 9015475)."]}, "run_times": {"relaxation_and_ground_state": ["The learned potential PET-OMat, first guess at the structure, which DFT may not use (10 atoms): 9 s on 4 vCPUs (AMD EPYC).", "r²SCAN single point, 15 runs: from 9 s (10 atoms, 72 k-points, spin-polarised) to 83 s (10 atoms, 384 k-points, spin-polarised, light settings) on 4 vCPUs, summing to 10 min.", "r²SCAN single point, 15 runs (spin-polarised): from 6 s (10 atoms, 300 k-points, light settings) to 31 s (10 atoms, 320 k-points, light settings) on 16 vCPUs, summing to 3.6 min.", "r²SCAN single point (20 atoms, 180 k-points, spin-polarised, light settings): 3 s on one H100 GPU.", "r²SCAN relaxation, 4 runs (10 atoms, 300 k-points, spin-polarised): from 20 s (6 steps) to 82 s (7 steps) on 4 vCPUs, summing to 3.2 min.", "r²SCAN relaxation, 3 runs (spin-polarised): from 27 s (20 atoms, 144 k-points, 10 steps) to 35 s (20 atoms, 150 k-points, 7 steps) on 16 vCPUs (AMD EPYC), summing to 89 s.", "r²SCAN single point with band energies (20 atoms, 400 k-points, bands at 170 k-points, spin-polarised): 47 s on 16 vCPUs (AMD EPYC).", "Together these used 2.5 vCPU-hours and 3 s of an H100."]}}